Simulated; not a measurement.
{"formula": "PbCl2", "space_group": "Pnma", "property": "relaxed structure and ground state", "method": {"name": "BEEF-vdW", "program": "VASP 6.6.1", "in_general": "The crystal is relaxed with density functional theory in VASP, a plane-wave PAW code, using BEEF-vdW, a nonlocal van der Waals functional that was trained on molecules, solids and surfaces, with spin. DFT starts from a learned potential's guess (PET-MAD or PET-OMat) where that lies near the starting structure, and from the starting structure too where the guess goes far. A few collinear magnetic orders are tried wherever a moment survives, and the relaxation keeps the starting symmetry unless such an order lowers it. All this is at 0 K, for perfectly ordered crystals, without zero-point energy, spin–orbit coupling or a Hubbard U. VASP gives the energies, forces and stresses, and our own optimiser moves the atoms and the cell, with the stress corrected for the finite cutoff.", "caveats": ["Spin–orbit coupling, which is left out, may narrow this gap. In our tests on 186 insulators with lead, pooled over methods from PBE and r²SCAN to hybrids and G₀W₀, it took 0.3 eV off the gap in the median, and up to 1.4."]}, "structure": {"cell": {"a": 7.886, "b": 4.637, "c": 9.567}, "sites": [["Pb", "4c", 0.2345, 0.25, 0.0775], ["Cl", "4c", 0.0086, 0.25, 0.8475], ["Cl", "4c", 0.1418, 0.25, 0.4161]], "relaxed_in": "BEEF-vdW", "starting_structure": "a measured one from the Crystallography Open Database", "before_relaxation": {"space_group": "Pnma", "cell": {"a": 7.608, "b": 4.525, "c": 9.03}, "sites": [["Pb", "4c", 0.2383, 0.25, 0.0956], ["Cl", "4c", 0.0232, 0.25, 0.837], ["Cl", "4c", 0.139, 0.25, 0.4258]]}}, "values": {"volume_Å3_per_atom": 29.15, "density_g_per_cm3": 5.28, "formation_energy_eV_per_atom": -1.332, "band_gap_eV": 3.85, "least_direct_gap_eV": 3.99, "magnetic_order": "none"}, "measured": ["Measured at an unlisted temperature: a = 7.608 Å, b = 4.525 Å and c = 9.030 Å (Wyckoff, Crystal Structures, volume 1, 1963; COD 9009195). The relaxed volume is 12.5% larger. In the measured cell, the relaxed fractional coordinates put every atom within 0.17 Å of its measured place."], "notes_on_the_results": {"notes": ["Relaxed PbCl₂: space group Pnma, 12 atoms in the primitive cell, 29.15 Å³ per atom, 5.28 g/cm³", "Neighbours: Pb has 7 Cl at 2.83 to 3.32 Å. Cl1 has 3 Pb (1 at 2.83 and 2 at 3.09 Å). Cl2 has 4 Pb (2 at 2.95, 1 at 3.21 and 1 at 3.32 Å).", "Formation energy: −1.332 eV per atom, from fcc Pb (space group Fm-3m) and Cl₂ molecules.", "Magnetism: no moments survive from a start with parallel spins.", "Band gap (BEEF-vdW): 3.85 eV, indirect, from the zone-boundary point k = (0, 0.5, 0.5) to the zone-boundary point k = (0.5, 0, 0.5). The least direct gap is 3.99 eV, at a point near k = (0.42, 0, 0.39). Spin–orbit coupling, which is left out, may narrow this gap. In our tests on 186 insulators with lead, pooled over methods from PBE and r²SCAN to hybrids and G₀W₀, it took 0.3 eV off the gap in the median, and up to 1.4. Here k is in the reciprocal axes of the conventional cell."]}, "run_times": {"this_calculation": ["VASP, BEEF-vdW single point (12 atoms, 16 k-points, spin-polarised, light settings): 61 s on 16 vCPUs (Intel Xeon).", "The learned potential PET-OMat, finite-difference Hessian to precondition DFT's relaxation, 2 runs (12 atoms): 8 s each on 4 vCPUs (AMD EPYC).", "VASP, BEEF-vdW relaxation, 2 runs (12 atoms): 4.3 min (60 k-points, 3 steps) and 5.0 min (16 k-points, 5 steps) on 16 vCPUs (Intel Xeon).", "VASP, BEEF-vdW single point with band energies (12 atoms, 45 k-points, bands at 137 k-points): 4.3 min on 16 vCPUs (Intel Xeon).", "Together these used 3.9 vCPU-hours."]}}